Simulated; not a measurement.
{"formula": "BaCaPdAl", "space_group": "R3m", "property": "plasma frequency and Fermi velocity", "method": {"name": "r²SCAN+rVV10", "program": "The DFT code and BoltzTraP2 26.3.1", "known_error": "In our tests on 28 metals, its plasma frequencies missed the measured ones by 13% in the median and were mostly too high, most of all in the magnets Fe and FeSn, at 1.7 and 2.6 times the measured."}, "notes": ["BoltzTraP2 interpolated the bands from 438 irreducible k-points. The sums over the Fermi surface are at 300 K, without spin–orbit coupling. The plasma frequency is Drude's, unscreened. All electrons are taken to have one mean free path λ, which isn't calculated. Correlations that make electrons heavier are left out.", "These are the figures of the magnetic order that is given, and can change much with that order.", "The remaining notes are on the crystal's structure and ground state.", "r²SCAN+rVV10 can give a metal moments that are too large, or that the real one lacks, and can choose the wrong order."], "caution": "The crystal's structure or ground state is in some doubt; see the notes after the results.", "structure": {"cell": {"a": 4.335, "c": 24.468}, "sites": [["Ba", "3a", 0, 0, 0], ["Ca", "3a", 0, 0, 0.179], ["Pd", "3a", 0, 0, 0.4358], ["Al", "3a", 0, 0, 0.7649]], "relaxed_in": "r²SCAN+rVV10", "starting_structure": "a calculated one from the Alexandria database"}, "values": {"plasma_frequency_eV": 3.49, "rms_fermi_velocity_1e5_m_per_s": 4.53, "resistivity_times_mean_free_path_1e-16_ohm_m2": 20.3, "lowest_plasma_frequency_eV": 2.24, "highest_plasma_frequency_eV": 3.97, "resistivity_times_mean_free_path_along_best_axis_1e-16_ohm_m2": 16.2, "resistivity_times_mean_free_path_along_worst_axis_1e-16_ohm_m2": 41.1, "spin_polarisation_of_current_percent": -13}, "ground_state": {"method": "r²SCAN+rVV10", "program": "dft", "energy_above_hull_meV_per_atom": 110, "magnetic_order": "ferromagnetic", "kind_of_order_is_decided_in_this_method": false}, "notes_on_the_results": {"notes": ["The plasma frequency is 3.97 eV in the ab plane and 2.24 along c, with a root mean square of 3.49.", "The resistivity times λ is 16.2 × 10⁻¹⁶ Ω m² in the ab plane and 41.1 along c, with a harmonic mean of 20.3.", "The mean plasma frequency is 2.31 eV for the majority spin and 2.62 eV for the minority spin, which add in squares. In these sums the two spins have 0.37 and 0.38 states per eV and atom, with root-mean-square velocities of 4.27 and 4.77 × 10⁵ m/s. With one relaxation time, the current's spin polarisation is 13%, in favour of the minority spin.", "The remaining notes are on the crystal's structure and ground state.", "The magnetic order is undecided, since no order with opposed spins was tried."]}, "run_times": {"this_property": ["r²SCAN+rVV10 single point with band energies, 5 runs (4 atoms, 1,728 k-points, spin-polarised): from 21 s (bands at 66 k-points) to 70 s (bands at 320 k-points) on 16 vCPUs, summing to 3.2 min.", "BoltzTraP2, band interpolation and Boltzmann transport, 3 runs (4 atoms, 7 bands): from 10 s (66 irreducible k-points) to 10 s (438 irreducible k-points) on 4 vCPUs (AMD EPYC), summing to 30 s.", "Together these used 54 vCPU-minutes."]}}